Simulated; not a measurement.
{"formula": "LaGaOS2", "space_group": "Pca2_1", "property": "second-order optical susceptibility", "method": {"name": "r²SCAN perturbation theory to third order, for the electrons at low frequency with the ions held", "program": "The DFT code, with our own scripts for the figures over directions", "known_error": "In our tests on 17 crystals with gaps over 1.5 eV in r²SCAN, a main entry was typically 15% from the one measured with infrared light and at worst 3 times it, in NaNO₂, and small entries were far rougher."}, "notes": ["The response has local fields but no excitons, and keeps r²SCAN's own gap, which is about 2.9 eV on its k-mesh, though a mesh can miss the band edges.", "d is half of χ⁽²⁾, in Voigt's notation with x, y and z along a, b and c. Symmetry, and Kleinman's at low frequency, gives the entries that aren't listed, and all change sign in the inverted crystal.", "A powder's d is Kurtz and Perry's root mean square over orientations, which ignores phase matching. The largest d is a size, without its sign.", "The remaining notes are on the crystal's structure and ground state.", "The gap in r²SCAN is typically 20 to 30% too narrow, by our tests."], "caution": "The crystal's structure or ground state is in some doubt; see the notes after the results.", "values": {"powder_d_pm_per_V": 4.04, "largest_d_with_pump_and_harmonic_polarised_alike_pm_per_V": 7.67, "light_polarised_for_that_d": "along c", "d_pm_per_V": {"d33": -7.67, "d32": 4.81, "d31": 1.67}, "refractive_indices_for_light_polarised": {"along a": 2.283, "along b": 2.365, "along c": 2.332}, "miller_ratio_pm_per_V": 0.047}, "structure": {"cell": {"a": 5.909, "b": 11.695, "c": 5.845}, "sites": [["La", "4a", 0.0011, 0.103, 0], ["Ga", "4a", 0.0758, 0.4009, 0.4155], ["O", "4a", 0.2495, 0.9991, 0.2479], ["S", "4a", 0.0091, 0.7745, 0.0024], ["S", "4a", 0.048, 0.4197, 0.0204]], "relaxed_in": "r²SCAN", "starting_structure": "a guess, made by putting other elements into another crystal's structure, and relaxing or resizing it with learned potentials"}, "ground_state": {"method": "r²SCAN", "program": "dft", "energy_above_hull_meV_per_atom": 0, "magnetic_order": "none"}, "notes_on_the_results": {"notes": ["Miller's ratio is the powder's d over the cube of the mean linear susceptibility. The run bounds its own numerical error at 0.01 pm/V in an entry of d.", "The remaining notes are on the crystal's structure and ground state.", "Learned potentials relaxed some other structures of this formula and put them higher, and DFT didn't calculate them, so one may still be lower."]}, "run_times": {"this_property": ["r²SCAN DFPT Raman tensors and χ⁽²⁾ with their ground state (20 atoms, 32 k-points, further k-points of its own for the field's response): 4.4 min on 16 vCPUs (Intel Xeon)."]}}